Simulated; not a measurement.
{"formula": "SrAg2P4O12", "space_group": "P4/nbm", "property": "electric field gradients and quadrupole couplings", "method": {"name": "r²SCAN", "program": "dft", "known_error": "In our tests on 74 crystals, 83 quadrupole couplings of various elements lay typically 10% from the measured ones, and within 25% four times in five, though small ones can be far off."}, "notes": ["The gradients are for atoms at rest. Vzz is the tensor's principal value of largest size. A coupling is the size of eQVzz/h, for the isotope's tabulated quadrupole moment Q (Stone, IAEA, INDC(NDS)-0833, 2021). A site's number counts its element's sites in the structure's order.", "The remaining notes are on the crystal's structure and ground state.", "r²SCAN puts Cu's and Ag's filled d levels too high, so such a compound's gap is typically 0.8 to 1.5 eV too narrow, and can close."], "structure": {"origin_choice": 2, "cell": {"a": 9.918, "c": 5.122}, "sites": [["Ag", "4e", 0, 0, 0], ["Sr", "2a", 0.25, 0.25, 0], ["P", "8l", 0.5374, 0.25, 0.5], ["O", "8m", 0.1397, 0.8603, 0.3799], ["O", "16n", 0.0378, 0.1929, 0.2744]], "relaxed_in": "r²SCAN", "starting_structure": "a guess, made by putting other elements into another crystal's structure, and relaxing or resizing it with learned potentials"}, "values": {"sites": {"Ag": {"Vzz_1e21_V_per_m2": 9.05, "asymmetry": 0.71}, "Sr": {"Vzz_1e21_V_per_m2": 0.88, "asymmetry": 0.0, "isotope": "87Sr", "quadrupole_coupling_size_MHz": 6.49, "highest_NQR_line_MHz": 1.08}, "P": {"Vzz_1e21_V_per_m2": -7.8, "asymmetry": 0.64}, "O1": {"Vzz_1e21_V_per_m2": 13.3, "asymmetry": 0.37, "Vzz_axis": "at right angles to c", "isotope": "17O", "quadrupole_coupling_size_MHz": 8.24, "highest_NQR_line_MHz": 2.41}, "O2": {"Vzz_1e21_V_per_m2": 8.79, "asymmetry": 0.24, "Vzz_axis": "towards a neighbouring P", "isotope": "17O", "quadrupole_coupling_size_MHz": 5.44, "highest_NQR_line_MHz": 1.61}}}, "ground_state": {"method": "r²SCAN", "program": "dft", "energy_above_hull_meV_per_atom": 0, "magnetic_order": "none"}, "notes_on_the_results": {"notes": ["By Löwdin's projections, O1's p orbital along the axis of Vzz holds 1.48 electrons, and the two across it 1.81 each on average; O2's p orbital along the axis of Vzz holds 1.56 electrons, and the two across it 1.77 each on average. These counts move charge from anions to cations, so they compare only between sites with like neighbours, and to about 0.03 electron. In our tests such counts followed large changes of a gradient, but not always those of about 10%."]}, "run_times": {"this_property": ["r²SCAN single point with electric field gradients (38 atoms, 72 k-points): 10 s on 16 vCPUs (AMD EPYC).", "r²SCAN single point (38 atoms, 72 k-points): 17 s on 16 vCPUs (AMD EPYC).", "Together these used 7.2 vCPU-minutes."]}}